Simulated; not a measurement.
{"formula": "Cs2PdSe8", "space_group": "I4_1/acd", "property": "relaxed structure and ground state", "method": {"name": "r²SCAN", "program": "dft", "in_general": "The crystal is relaxed with density functional theory in a plane-wave PAW code, using r²SCAN, a meta-GGA functional, with spin. DFT starts from a learned potential's guess (PET-MAD or PET-OMat) where that lies near the starting structure, and from the starting structure too where the guess goes far. A few collinear magnetic orders are tried wherever a moment survives, and the relaxation keeps the starting symmetry unless such an order lowers it. All this is at 0 K, for perfectly ordered crystals, without zero-point energy, spin–orbit coupling, a Hubbard U or long-range dispersion forces."}, "values": {"volume_Å3_per_atom": 34.61, "density_g_per_cm3": 4.38, "formation_energy_eV_per_atom": -0.591, "cohesive_energy_eV_per_atom": 2.93, "band_gap_eV": 1.44, "least_direct_gap_eV": 1.44, "magnetic_order": "none"}, "structure": {"origin_choice": 2, "cell": {"a": 15.216, "c": 13.153}, "sites": [["Cs", "16f", 0.1165, 0.3665, 0.125], ["Pd", "8a", 0, 0.25, 0.375], ["Se", "32g", 0.0288, 0.0916, 0.8837], ["Se", "32g", 0.0931, 0.0045, 0.3406]], "relaxed_in": "r²SCAN", "starting_structure": "a calculated one from the Materials Project", "before_relaxation": {"space_group": "I4_1/acd", "origin_choice": 2, "cell": {"a": 15.221, "c": 13.165}, "sites": [["Cs", "16f", 0.1156, 0.3656, 0.125], ["Pd", "8a", 0, 0.25, 0.375], ["Se", "32g", 0.0289, 0.0917, 0.8841], ["Se", "32g", 0.0928, 0.0047, 0.3404]]}}, "notes_on_the_results": {"notes": ["Relaxed Cs₂PdSe₈: space group I4_1/acd, 44 atoms in the primitive cell, 34.61 Å³ per atom, 4.38 g/cm³", "Neighbours: Cs has 10 Se at 3.68 to 4.24 Å and 2 Pd at 4.14 Å [2 more Se at 4.70 Å]. Pd has 4 Se at 2.45 Å [PdSe₄ square]. Se1 has 1 Se at 2.35 Å, 1 Pd at 2.45 Å (Se–Se–Pd 114°) and 3 Cs (1 at 3.68, 1 at 3.71 and 1 at 3.92 Å). Se2 has 2 Se at 2.35 and 2.39 Å (106° apart) and 2 Cs at 3.85 and 4.24 Å.", "Formation energy: −0.591 eV per atom, from bcc Cs (space group Im-3m), fcc Pd (space group Fm-3m, ferromagnetic in r²SCAN, unlike the real metal; the moments lower it by about 10 meV per atom) and trigonal Se (space group P3_121).", "Magnetism: no moments survive from a start with parallel spins.", "Band gap (r²SCAN): 1.44 eV, direct, at the zone-boundary point k = (1, 0, 0). Here k is in the reciprocal axes of the conventional cell."]}, "run_times": {"this_calculation": ["The learned potential PET-MAD, first guess at the structure, which DFT may not use (44 atoms): 11 s on 4 vCPUs (Intel Xeon).", "r²SCAN single point, 2 runs (44 atoms): 23 s (3×3×3 k-mesh) and 33 s (2×2×2 k-mesh, spin-polarised) on 16 vCPUs (Intel Xeon).", "r²SCAN relaxation (44 atoms, 2×2×2 k-mesh, 5 steps): 56 s on 16 vCPUs (Intel Xeon).", "r²SCAN single point with band energies, 2 runs (44 atoms, 2×2×2 k-mesh): 18 s (bands at 3 k-points) and 37 s (bands at 10 k-points) on 16 vCPUs (AMD EPYC).", "Together these used 45 vCPU-minutes."]}}